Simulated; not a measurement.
{"title": "Zr dissolved in C49 TiSi₂", "series": ["Guests in C49 TiSi₂, on the Si site", "Guests in C49 TiSi₂, on the Ti site", "Zr in silicides, on a metal's site", "Zr in silicides, on a non-metal's site"], "method": "Plane-wave PAW DFT in our DFT code, in a neutral periodic cell of the ideal crystal, of fixed size, at 0 K, with no zero-point energy or spin–orbit coupling. The learned potential PET-OMat-S 1.0 proposed starting structures, and gives none of the values. r²SCAN relaxed them with quicker settings: a 2×2×2 k-mesh, a smearing of 0.2 eV, coarser grids, larger cores for a host's late metals, and plane waves that fade out around 390 eV. r²SCAN's energies are single points at those structures, on a 5×5×5 mesh (interpolated from a coarser one) with that cutoff at 390 eV and a search for lower electronic and magnetic states, and are extrapolated from a smearing of 0.1 eV to none. PBEsol, RPBE and optB86b-vdW gave single points on the coarse mesh, with spin only where r²SCAN has moments and with those structures stretched to each one's own lattice, and take r²SCAN's correction for the mesh.", "definitions": "A solution energy is that of putting one guest atom in the crystal, and is positive where that costs energy. The guest comes from hexagonal close-packed Zr. A removed host atom goes to a reservoir at either of two limits. Each is where the host meets that pure element (hexagonal close-packed Ti; diamond-cubic Si) or, if that comes first, where the other element's vacancies cost nothing. Each method has its own limits, which are named as in r²SCAN. These are outer bounds, which ignore antisites, the host's other compounds and any that the guest would form. A relaxation volume is by how much the defect would swell the crystal at a fixed shape (which the bulk modulus also assumes), from the cell's pressure. The strain energy is roughly what that swelling would take off the solution energy, and hasn't been taken off. A route's highest saddle includes the making of any vacancy, and so is its activation energy in equilibrium, along its easiest direction. Routes and sites that aren't listed aren't compared, and may be lower.", "known_errors": "These solution energies haven't been checked against measurements. In compounds, activation energies were on average 51% off the measured ones, and 9 of 10 were too high. That misses our mark for the values. In tests, a final mesh 1.6 times as dense moved 9 solution energies by 0.03 eV on average (0.9% of their size, and 0.06 eV at most). Cells of twice the size moved 15 solution energies by 0.05 eV on average (1.4% of their size, and 0.19 eV at most). VASP in our DFT code's place moved 9 solution energies by 0.01 eV on average (0.3% of their size, and 0.03 eV at most).", "doubts": ["Some of these results are doubtful; see the notes after them."], "host": {"name": "C49 TiSi₂", "structure": "ZrSi₂ type (C49)", "space_group": "Cmcm (63)", "r²SCAN lattice constants, Å": [3.527, 13.514, 3.565], "r²SCAN bulk modulus, GPa": 139, "supercell": "120 sites, at least 13.2 Å from their images", "formation energy, eV per atom": {"r²SCAN": -0.55, "PBEsol": -0.67, "RPBE": -0.52, "optB86b-vdW": -0.57}, "r²SCAN mean Bader charges, e": {"Ti": 1.25, "Si": -0.62}, "r²SCAN chemical potentials, in eV from the pure elements'": {"Ti-rich (where Si vacancies cost nothing)": {"Ti": -0.25, "Si": -0.71}, "Si-rich": {"Ti": -1.66, "Si": 0.0}}}, "sites": {"on the Ti site": {"solution energy, eV": {"against pure Ti": {"r²SCAN": 0.04, "PBEsol": 0.06, "RPBE": -0.03, "optB86b-vdW": -0.01}, "Ti-rich (where Si vacancies cost nothing)": {"r²SCAN": -0.21, "PBEsol": 0.06, "RPBE": -0.22, "optB86b-vdW": -0.01}, "Si-rich": {"r²SCAN": -1.62, "PBEsol": -1.96, "RPBE": -1.6, "optB86b-vdW": -1.71}}, "agreement": "r²SCAN, PBEsol, RPBE and optB86b-vdW put its value against pure Ti from -0.03 to 0.06 eV, and differ on its sign.", "in r²SCAN": {"guest's nearest atoms' distances, Å": {"Si": [2.64, 2.64, 2.64, 2.64, 2.73, 2.73, 2.73, 2.73, 2.85, 2.85], "Ti": [3.31, 3.31]}, "guest's Bader charge, e": 1.31, "guest's Bader volume, Å³": 12.8, "guest's moment, μB": 0.0, "relaxation volume, Å³": 7.9, "those distances in the perfect crystal, Å": {"Si": [2.58, 2.58, 2.58, 2.58, 2.66, 2.66, 2.66, 2.66, 2.81, 2.81], "Ti": [3.31, 3.31]}, "guest's distance from the site, Å": 0.02, "largest move of a host atom, Å": 0.08, "strain energy of the fixed cell, eV": 0.02, "atoms around the guest (x y z from it, Å)": "Si -1.81 0.63 1.81; Si 1.82 0.63 1.81; Si 1.81 0.64 -1.81; Si -1.81 0.64 -1.81; Si -1.79 -2.06 0.00; Si 1.79 -2.06 0.00; Si 0.00 -2.05 1.81; Si 0.00 -2.05 -1.81; Si -1.79 2.21 0.00; Si 1.79 2.21 0.00; Ti 0.00 2.79 1.79; Ti 0.00 2.79 -1.79"}}, "on the Si site": {"solution energy, eV": {"against pure Si": {"r²SCAN": 0.98, "PBEsol": 1.16, "RPBE": 0.91, "optB86b-vdW": 0.94}, "Ti-rich (where Si vacancies cost nothing)": {"r²SCAN": 0.28, "PBEsol": 0.15, "RPBE": 0.22, "optB86b-vdW": 0.09}, "Si-rich": {"r²SCAN": 0.98, "PBEsol": 1.16, "RPBE": 0.91, "optB86b-vdW": 0.94}}, "agreement": "r²SCAN, PBEsol, RPBE and optB86b-vdW put its value against pure Si from 0.91 to 1.16 eV, a spread of 26% of r²SCAN's value.", "in r²SCAN": {"guest's nearest atoms' distances, Å": {"Si": [2.68, 2.68, 2.7, 2.7, 2.74, 2.74], "Ti": [2.72, 2.72, 2.72, 2.72, 3.26, 3.26]}, "guest's Bader charge, e": 0.94, "guest's Bader volume, Å³": 14.2, "guest's moment, μB": 0.0, "relaxation volume, Å³": 14.5, "those distances in the perfect crystal, Å": {"Si": [2.38, 2.38], "Ti": [2.58, 2.58, 2.58, 2.58, 2.81, 2.81]}, "guest's distance from the site, Å": 0.59, "largest move of a host atom, Å": 0.22, "strain energy of the fixed cell, eV": 0.05, "atoms around the guest (x y z from it, Å)": "Si 0.00 2.02 1.76; Si 0.00 2.02 -1.76; Si 1.85 -1.97 0.00; Si -1.85 -1.97 0.00; Ti -1.86 0.00 -1.98; Ti 1.86 0.00 1.98; Ti 1.86 0.00 -1.98; Ti -1.86 0.00 1.98; Si 0.00 -1.98 1.89; Si 0.00 -1.98 -1.89; Ti -1.76 2.74 0.00; Ti 1.76 2.74 0.00", "each Wyckoff site's energy over the lowest, with the quicker settings, eV": [["4c", 0.0], ["4c", 1.04]]}}}, "compared": {"Ti-rich (where Si vacancies cost nothing)": {"lowest of these sites": {"r²SCAN": "Ti site", "PBEsol": "Ti site", "RPBE": "Ti site", "optB86b-vdW": "Ti site"}, "each route's highest saddle over the guest on its lowest site, eV": {"by Ti vacancies": {"PBEsol": 8.6, "RPBE": 7.49, "optB86b-vdW": 8.09}}}, "Si-rich": {"lowest of these sites": {"r²SCAN": "Ti site", "PBEsol": "Ti site", "RPBE": "Ti site", "optB86b-vdW": "Ti site"}, "each route's highest saddle over the guest on its lowest site, eV": {"by Ti vacancies": {"PBEsol": 6.59, "RPBE": 6.11, "optB86b-vdW": 6.39}}}}, "notes_on_the_results": {"doubts": ["The route by Ti vacancies has doubts, which its own record lists."]}, "run_times": ["r²SCAN relaxation of the perfect supercell, in our DFT code (120 atoms): 64 s on 16 vCPUs (AMD EPYC).", "r²SCAN single points at the full cutoff, on the fine mesh with a search for lower electronic states, and on the coarse mesh, in our DFT code, 3 runs (120 atoms): 26 to 35 s each on one H100.", "single points in PBEsol, RPBE, optB86b-vdW, in our DFT code, 3 runs (120 atoms): 9 to 12 s each on one H100.", "relaxations of a reference crystal or molecule in each functional, in our DFT code, 8 runs (2 to 8 atoms): 5 to 69 s each on 8 vCPUs (AMD EPYC).", "a search for single sites' forms with the learned potential PET-OMat-S 1.0, which only proposes structures, 2 runs (120 atoms): 62 to 78 s each on 4 vCPUs (Intel Xeon).", "r²SCAN relaxations of one site, in our DFT code, 2 runs (120 atoms): 70 to 341 s each on 8 vCPUs (Intel Xeon 6975P-C, Intel Xeon Platinum 8259CL)."]}